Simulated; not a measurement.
{"formula": "Cs4Sc3NpSe8", "space_group": "R-3m", "property": "Bader charges", "method": {"name": "r²SCAN+rVV10, with Bader's analysis of the density", "program": "our DFT code", "known_error": "In our tests on over 100 crystals, our DFT code's and VASP's mean charges of an element differed by 0.01 e in the median, and by about 0.3 e at most, in perchlorates, where our DFT code's match a calculation with all the electrons."}, "notes": ["A Bader charge is not an oxidation state: in a salt it's usually smaller, and in an alloy it also counts how the atoms share the space.", "Our own script averages the atoms' charges, and gives any maximum of the density on a bond between two like atoms of a non-metal or metalloid to those atoms.", "The values leave out spin–orbit coupling.", "The remaining notes are on the crystal's structure and ground state.", "A partly filled 5f shell has several states in r²SCAN, and a calculation can end in one that is up to 0.1 eV per atom above the lowest, with another gap and another ranking of the magnetic orders.", "The ground state's moments on neptunium are the spins alone, without the orbital moments that spin–orbit coupling brings. The real moments on neptunium, and their order, may be quite different, or they may vanish.", "r²SCAN puts the filled 5f levels of neptunium too high and the empty ones too low, so the real gap may be much wider than r²SCAN's.", "The ground state's two gaps alone don't show whether spin–orbit coupling has inverted the bands.", "r²SCAN+rVV10 can choose the wrong magnetic order, or give one to a crystal that really has none."], "caution": "The crystal's structure or ground state is in some doubt; see the notes after the results.", "values": {"mean_charges_e": {"Cs": 0.76, "Sc": 1.83, "Np": 1.79, "Se": -1.29}, "mean_basin_volumes_Å3": {"Cs": 35.5, "Sc": 11.3, "Np": 21.6, "Se": 35.4}}, "structure": {"cell": {"a": 8.196, "c": 24.79}, "sites": [["Cs", "3a", 0, 0, 0], ["Cs", "9e", 0.5, 0, 0], ["Sc", "9d", 0.5, 0, 0.5], ["Np", "3b", 0, 0, 0.5], ["Se", "6c", 0, 0, 0.2256], ["Se", "18h", 0.1585, 0.8415, 0.106]], "relaxed_in": "r²SCAN+rVV10", "starting_structure": "a calculated one from the Alexandria database"}, "ground_state": {"method": "r²SCAN+rVV10", "program": "our DFT code", "energy_above_hull_meV_per_atom": 18, "magnetic_order": "ferromagnetic", "kind_of_order_is_decided_in_this_method": false}, "notes_on_the_results": {"notes": ["The remaining notes are on the crystal's structure and ground state.", "The magnetic order is undecided, since the lowest states are too close to rank with confidence."]}, "run_times": {"this_property": ["Our DFT code, r²SCAN+rVV10 single point with Bader charges (16 atoms, 84 k-points, spin-polarised): 3.5 min on 16 vCPUs (Intel Xeon)."]}}